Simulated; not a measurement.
{"material": "amorphous SiO₂/largely crystalline HfO₂ with an oxide layer of 75% Ta and 25% Be", "family": "dipole layers between amorphous silica and largely crystalline hafnia", "design": {"dopant": "Ta", "codopant": "Be", "share": 25}, "added_cations_1e14_per_cm2": {"Be": 1.81, "Ta": 5.44}, "method": "Learned potentials made this structure. NEP89 quenched the two films, and PET-MAD relaxed them, and then, with every mass set to 25 u, melted the middle of the stack at 5000 K, held it at 3200 K for 4.5 ps, cooled it to 1400 K in 9 ps and then to 100 K, and relaxed it. r²SCAN at 500 eV (PAW, Γ point, dipole correction) then relaxed it for up to 12 steps, towards 0.12 eV/Å. Atoms tagged 0 stayed where the potentials put them, and those tagged 2 moved as one body. The undoped stacks' and crystalline oxides' values were calculated beforehand in the DFT code, with the same PAW files. A threshold shift is the vacuum step of a blank, which is the same stack with a layer of HfO₂, less this stack's.", "check_against_measurements": "This method missed its check: for six elements, differences between mean shifts were 0.32 V off, where 0.25 was allowed and predicting no change gives 0.44. That supports a large change's direction, and not its size. The other quantities are unchecked. No measured shift was compared for Be.", "limits": "There is no silicon channel, gate metal or fixed charge, and the layer was put at the interface by hand. The potentials have no explicit long-range electrostatics. PET-MAD's energies favour large dipoles more than r²SCAN's do, so it probably exaggerates differences between layers. The slab's free faces can set its gap. The melt's height is fixed by an assumed volume for each oxide, which the added thickness mostly repeats.", "note": "This is one small glass. Its step scatters from glass to glass by 0.6 to 1.2 V, depending on the layer, so only the mean of many is a prediction. A state's shares are as the DFT code divides it among the atoms, and another division would give other shares.", "zero_of_the_shifts": "The blank only adds HfO₂ to HfO₂, which should shift nothing, yet its vacuum step lies 0.26 ± 0.05 V from that of the stack with no layer, for an unknown cause. So the zero of these shifts is unsure by about that much, and those from the blank were mostly more negative than the measured ones. This layer's mean shift is negative from the blank and positive from the stack with no layer, so the calculation doesn't show which way it moves a threshold.", "threshold_shift_of_all_cells_V": {"mean": -0.051, "standard_error": 0.069, "cells": 128, "mean_from_the_stack_with_no_layer": 0.214}, "r2SCAN": {"vacuum_step_hafnia_less_silica_eV": -0.712, "slab_gap_eV": 3.552, "highest_filled_state_shares": {"O": 0.95, "Si": 0.0, "Hf": 0.05, "Ta": 0.0, "Be": 0.0}, "lowest_empty_state_shares": {"O": 0.34, "Si": 0.01, "Hf": 0.04, "Ta": 0.61, "Be": 0.0}, "threshold_shift_V": -0.518, "largest_force_left_eV_per_angstrom": 0.105, "dopants": {"Be": {"effective_coordination_number": 2.74, "oxygen_bond_angstrom": 1.548, "share_of_its_oxygens_on_Si": 0.33, "share_of_its_oxygens_on_Hf": 0.5}, "Ta": {"effective_coordination_number": 4.74, "oxygen_bond_angstrom": 1.909, "share_of_its_oxygens_on_Si": 0.09, "share_of_its_oxygens_on_Hf": 0.68}}, "Si_O_Si_bridges": 46, "oxygens_on_one_Si": 4, "O_O_bonds": 0}, "structure_from_the_learned_potentials": {"cell_angstrom": [10.5, 10.5, 29.0], "elements": "O Si O O Si Si O O O O O Si O Si O Si O O Si O O O O Si Si O Si O Si O Si O O O Si Si O O Si O O O Si O Si O Si Si Si O O O Si Si O O O Si O O O O O O O Si O O O O O O O O O Hf Hf O O O O O O O O Hf O O O O O O O Hf O O O O O O Hf Hf O O O O Hf O Hf Hf O O O Hf Hf O O O O Hf O O O Hf O Hf O O O Hf Hf Hf O Hf O Hf O Hf Hf Hf Hf O O Hf O O O O O O Ta O Ta Ta Be O O Ta O O Be O O O O Ta Ta O O", "tags": "1000001100100110001011011011110010101011100100010011000011100010000010102122111222221221122212122111122111111221111212211121222222222211112211111111111111111111111111111", "positions_angstrom": [[8.42, 9.401, 9.487], [5.124, 1.172, 6.078], [5.323, 3.706, 8.416], [8.865, 1.651, 5.781], [7.66, 2.62, 6.3], [10.136, 1.412, 6.751], [7.743, 1.44, 12.038], [3.83, 0.321, 10.195], [8.237, 4.099, 6.047], [4.528, 6.225, 8.422], [0.212, 8.194, 12.083], [8.641, 9.618, 7.908], [7.549, 8.554, 5.056], [4.538, 1.378, 11.125], [3.534, 2.533, 11.529], [0.167, 6.698, 8.442], [8.772, 8.165, 7.206], [3.753, 8.69, 8.883], [2.832, 9.961, 9.264], [9.89, 0.076, 7.629], [9.983, 4.267, 9.932], [5.213, 0.809, 12.49], [0.75, 8.021, 7.646], [9.736, 7.11, 11.415], [0.866, 9.605, 11.621], [2.434, 0.303, 7.942], [7.372, 8.566, 10.407], [8.186, 7.554, 11.347], [2.449, 3.56, 10.881], [3.258, 4.455, 9.808], [5.025, 7.752, 8.466], [9.002, 6.321, 5.237], [5.881, 1.982, 10.252], [10.246, 2.674, 7.779], [9.357, 1.532, 11.622], [6.013, 2.256, 8.613], [10.17, 0.198, 11.966], [3.163, 4.462, 7.018], [10.44, 2.824, 9.369], [1.816, 4.336, 12.147], [6.659, 9.596, 11.397], [3.552, 1.296, 5.698], [1.809, 5.321, 6.716], [2.086, 9.966, 12.595], [9.44, 5.14, 6.266], [1.423, 5.681, 8.269], [2.34, 0.419, 6.332], [9.223, 4.299, 11.377], [8.935, 7.883, 5.597], [7.305, 10.165, 7.183], [1.472, 9.618, 10.108], [9.778, 2.987, 12.245], [4.047, 4.688, 8.41], [1.264, 8.144, 6.096], [5.156, 1.198, 7.716], [0.493, 4.634, 5.996], [6.234, 7.866, 9.529], [6.724, 0.202, 12.536], [9.449, 1.701, 10.018], [9.471, 5.82, 7.743], [0.996, 1.225, 5.926], [10.416, 8.448, 5.193], [9.711, 5.657, 12.135], [2.024, 6.709, 5.85], [6.22, 2.295, 5.588], [6.49, 9.203, 6.135], [7.465, 2.416, 7.904], [5.609, 8.139, 6.99], [10.284, 7.062, 9.913], [2.268, 9.375, 5.809], [1.433, 2.62, 9.982], [5.518, 10.246, 5.4], [4.424, 5.062, 23.894], [0.446, 1.504, 20.25], [6.908, 10.311, 22.126], [8.383, 3.311, 23.513], [9.683, 7.016, 19.614], [5.57, 8.479, 20.29], [8.146, 9.233, 16.832], [1.658, 3.308, 22.128], [4.426, 8.56, 23.891], [6.906, 3.312, 22.131], [9.631, 3.32, 21.926], [4.426, 1.561, 23.891], [5.687, 4.752, 15.261], [5.794, 5.062, 22.421], [4.384, 10.313, 21.934], [2.648, 10.168, 19.7], [5.708, 9.565, 15.987], [1.659, 6.808, 22.13], [1.984, 1.556, 23.941], [9.678, 1.563, 23.88], [5.374, 1.593, 20.261], [0.545, 5.058, 22.413], [0.496, 9.268, 14.71], [7.238, 8.562, 23.942], [1.983, 5.056, 23.943], [2.64, 2.618, 19.012], [0.256, 8.579, 20.309], [10.376, 0.041, 18.105], [1.806, 0.979, 18.51], [0.548, 8.557, 22.41], [4.38, 6.813, 21.935], [5.365, 3.164, 18.176], [7.982, 1.805, 16.947], [7.736, 6.522, 19.074], [6.834, 2.018, 18.677], [4.619, 8.468, 18.15], [6.821, 8.396, 18.321], [0.549, 1.557, 22.41], [7.239, 1.56, 23.941], [8.37, 8.8, 19.534], [8.385, 1.499, 19.936], [9.537, 10.342, 19.926], [4.212, 3.458, 19.783], [1.984, 8.559, 23.941], [9.222, 0.457, 15.403], [6.908, 6.811, 22.131], [1.661, 10.308, 22.124], [1.741, 6.875, 16.844], [1.289, 1.878, 13.737], [7.238, 10.216, 13.95], [9.677, 5.063, 23.887], [9.677, 3.246, 19.805], [9.679, 8.559, 23.882], [8.384, 6.809, 23.514], [4.379, 3.316, 21.936], [9.631, 6.812, 21.925], [7.237, 5.061, 23.944], [3.129, 3.307, 23.52], [8.385, 10.309, 23.511], [5.796, 1.56, 22.419], [9.634, 10.312, 21.925], [3.131, 10.307, 23.517], [10.408, 2.874, 17.961], [3.994, 6.586, 19.782], [4.614, 5.647, 18.007], [1.464, 3.899, 14.096], [3.13, 6.807, 23.52], [5.797, 8.561, 22.419], [4.596, 10.202, 19.677], [10.38, 5.144, 20.104], [3.1, 5.013, 20.338], [10.207, 9.305, 16.537], [10.162, 3.402, 15.127], [1.152, 1.092, 16.266], [5.707, 5.141, 20.258], [1.627, 5.402, 15.456], [6.393, 10.497, 18.411], [3.731, 7.343, 15.854], [5.187, 3.132, 14.446], [6.644, 7.106, 16.683], [5.14, 6.184, 16.373], [3.881, 9.443, 16.56], [7.063, 5.177, 19.45], [3.434, 10.419, 14.923], [3.739, 0.453, 17.636], [9.943, 2.071, 16.334], [7.853, 3.853, 19.2], [5.994, 1.702, 15.313], [6.82, 2.975, 11.601], [7.677, 4.092, 11.117], [2.348, 6.789, 18.639], [10.326, 7.43, 17.483], [5.876, 3.312, 12.781], [7.247, 0.212, 15.818], [1.7, 0.188, 14.332], [1.942, 8.944, 16.805], [3.359, 3.305, 14.527]]}, "structure_after_r2SCAN": {"cell_angstrom": [10.5, 10.5, 29.0], "elements": "O Si O O Si Si O O O O O Si O Si O Si O O Si O O O O Si Si O Si O Si O Si O O O Si Si O O Si O O O Si O Si O Si Si Si O O O Si Si O O O Si O O O O O O O Si O O O O O O O O O Hf Hf O O O O O O O O Hf O O O O O O O Hf O O O O O O Hf Hf O O O O Hf O Hf Hf O O O Hf Hf O O O O Hf O O O Hf O Hf O O O Hf Hf Hf O Hf O Hf O Hf Hf Hf Hf O O Hf O O O O O O Ta O Ta Ta Be O O Ta O O Be O O O O Ta Ta O O", "tags": "1000001100100110001011011011110010101011100100010011000011100010000010102122111222221221122212122111122111111221111212211121222222222211112211111111111111111111111111111", "positions_angstrom": [[8.418, 9.396, 9.486], [5.124, 1.172, 6.078], [5.323, 3.706, 8.416], [8.865, 1.651, 5.781], [7.66, 2.62, 6.3], [10.136, 1.412, 6.751], [7.808, 1.446, 12.032], [3.857, 0.305, 10.211], [8.237, 4.099, 6.047], [4.528, 6.225, 8.422], [0.229, 8.207, 12.099], [8.641, 9.618, 7.908], [7.549, 8.554, 5.056], [4.61, 1.355, 11.122], [3.626, 2.533, 11.512], [0.167, 6.698, 8.442], [8.772, 8.165, 7.206], [3.753, 8.69, 8.883], [2.847, 9.968, 9.274], [9.89, 0.076, 7.629], [10.018, 4.26, 9.941], [5.292, 0.781, 12.484], [0.75, 8.021, 7.646], [9.781, 7.108, 11.417], [0.921, 9.608, 11.65], [2.434, 0.303, 7.942], [7.393, 8.546, 10.419], [8.217, 7.485, 11.296], [2.513, 3.549, 10.902], [3.27, 4.468, 9.811], [5.025, 7.752, 8.466], [9.002, 6.321, 5.237], [5.922, 1.932, 10.226], [10.246, 2.674, 7.779], [9.428, 1.53, 11.626], [6.013, 2.256, 8.613], [10.237, 0.206, 11.995], [3.163, 4.462, 7.018], [10.485, 2.822, 9.373], [1.932, 4.328, 12.192], [6.772, 9.551, 11.489], [3.552, 1.296, 5.698], [1.809, 5.321, 6.716], [2.171, 9.947, 12.593], [9.44, 5.14, 6.266], [1.423, 5.681, 8.269], [2.34, 0.419, 6.332], [9.302, 4.294, 11.41], [8.935, 7.883, 5.597], [7.305, 10.165, 7.183], [1.491, 9.628, 10.121], [9.86, 2.972, 12.256], [4.047, 4.688, 8.41], [1.264, 8.144, 6.096], [5.156, 1.198, 7.716], [0.493, 4.634, 5.996], [6.216, 7.896, 9.55], [6.812, 0.202, 12.582], [9.508, 1.689, 10.022], [9.471, 5.82, 7.743], [0.996, 1.225, 5.926], [10.416, 8.448, 5.193], [9.796, 5.66, 12.142], [2.024, 6.709, 5.85], [6.22, 2.295, 5.588], [6.49, 9.203, 6.135], [7.465, 2.416, 7.904], [5.609, 8.139, 6.99], [10.336, 7.071, 9.919], [2.268, 9.375, 5.809], [1.478, 2.627, 9.996], [5.518, 10.246, 5.4], [4.771, 5.132, 23.956], [0.793, 1.572, 20.302], [7.256, 10.38, 22.188], [8.731, 3.381, 23.575], [10.006, 7.082, 19.692], [5.898, 8.567, 20.341], [8.419, 9.268, 16.908], [2.006, 3.378, 22.19], [4.774, 8.63, 23.953], [7.253, 3.382, 22.193], [9.978, 3.389, 21.988], [4.774, 1.63, 23.953], [5.951, 4.772, 15.364], [6.141, 5.132, 22.483], [4.731, 10.383, 21.996], [2.959, 10.314, 19.756], [5.969, 9.55, 16.019], [2.006, 6.877, 22.192], [2.331, 1.626, 24.003], [10.026, 1.633, 23.942], [5.708, 1.664, 20.314], [0.892, 5.128, 22.475], [0.726, 9.285, 14.766], [7.585, 8.632, 24.004], [2.33, 5.125, 24.005], [2.981, 2.728, 18.995], [0.586, 8.648, 20.367], [10.68, 0.093, 18.138], [2.11, 1.097, 18.536], [0.896, 8.627, 22.472], [4.727, 6.883, 21.997], [5.706, 3.225, 18.236], [8.268, 1.829, 17.009], [8.056, 6.592, 19.189], [7.165, 2.081, 18.755], [4.898, 8.539, 18.223], [7.129, 8.442, 18.416], [0.896, 1.627, 22.472], [7.586, 1.63, 24.003], [8.694, 8.888, 19.59], [8.723, 1.552, 20.003], [9.885, 10.399, 19.991], [4.539, 3.532, 19.838], [2.331, 8.629, 24.003], [9.459, 0.474, 15.439], [7.255, 6.88, 22.193], [2.008, 10.378, 22.186], [2.017, 6.884, 16.932], [1.536, 1.89, 13.738], [7.398, 10.294, 13.994], [10.024, 5.133, 23.949], [10.013, 3.304, 19.864], [10.026, 8.629, 23.944], [8.732, 6.879, 23.576], [4.726, 3.386, 21.998], [9.979, 6.882, 21.987], [7.584, 5.13, 24.006], [3.476, 3.377, 23.582], [8.732, 10.379, 23.573], [6.143, 1.63, 22.481], [9.982, 10.381, 21.987], [3.478, 10.377, 23.579], [10.745, 2.854, 18.017], [4.291, 6.652, 19.866], [4.88, 5.671, 18.103], [1.696, 3.903, 14.175], [3.478, 6.877, 23.582], [6.144, 8.631, 22.481], [4.902, 10.285, 19.721], [10.698, 5.203, 20.149], [3.427, 5.077, 20.429], [10.484, 9.318, 16.608], [10.42, 3.408, 15.191], [1.411, 1.091, 16.261], [6.04, 5.2, 20.318], [1.888, 5.404, 15.528], [6.671, 10.569, 18.423], [4.007, 7.357, 15.961], [5.391, 3.14, 14.62], [6.942, 7.115, 16.818], [5.432, 6.213, 16.476], [4.142, 9.45, 16.605], [7.392, 5.232, 19.515], [3.666, 10.369, 14.926], [3.996, 0.492, 17.632], [10.207, 2.065, 16.393], [8.193, 3.915, 19.26], [6.215, 1.709, 15.465], [6.956, 2.966, 11.751], [7.747, 4.094, 11.2], [2.639, 6.86, 18.722], [10.609, 7.459, 17.576], [6.01, 3.25, 12.924], [7.494, 0.226, 15.895], [1.935, 0.192, 14.351], [2.202, 8.942, 16.846], [3.565, 3.289, 14.668]]}, "run_times": ["melt and quench of 2 cells with the learned potential PET-MAD, 64 runs (169 atoms): 2,091 to 5,476 s each on 4 vCPUs (AMD EPYC, Intel Xeon).", "r²SCAN relaxation, 128 runs (169 atoms): 141 to 1,250 s each on 16 vCPUs (AMD EPYC, Intel Xeon).", "HSE06 single point, 4 runs (169 atoms): 439 to 1,078 s each on 16 vCPUs (AMD EPYC, Intel Xeon)."]}